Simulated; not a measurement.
{"formula": "Ni2InSe2S", "space_group": "Cc", "property": "magnetic ground state among collinear orders", "method": {"name": "r²SCAN", "program": "dft", "known_error": "On metals of V to Ni other than oxides and halides in our tests, it told rightly whether a magnet has a net moment or is an antiferromagnet in 82 of 96, made strong magnets' net moments 14% too large on average, and gave moments to 13 of 22 that have no magnetic order. Its competing phases and elements may have used any of our builds. Put on one zero, their energies agreed within 0.13 meV per atom in nine of ten, but about one magnetic run in fifty ended in another state."}, "notes": ["The moments are spins alone, and a site's is that within a sphere whose radius is about 0.4 of its atom's shortest bond.", "A label such as Ni1 counts that element's sites, in the structure's order.", "Plain r²SCAN's moments in the antiferromagnetic metals that we tested were about right where the measured ones are large, but 1 to 2 μB too high where those are about 2 μB or less. Plain r²SCAN also gives moments, small or large, to many metals that have no magnetic order."], "caution": "Some of these results are doubtful; see the notes after them.", "values": {"magnetic_order": "antiferromagnetic", "kind_of_order_is_decided_in_this_method": true, "net_moment_μB_per_formula_unit": 0.0, "site_moments_μB": {"Ni1": [1.11, -1.11, 1.07, -1.07], "Ni2": [1.05, -1.05], "Se2": [0.04, -0.04], "S": [0.07, -0.07]}, "list_of_orders": [{"order": "the ground state's order (spins opposed in none of the Ni1–Ni2 pairs at 3.47 Å, none at 3.69 Å, all at 3.94 Å, none of the Ni2–Ni2 pairs at 4.06 Å and half of the Ni1–Ni2 pairs at 4.08 Å)", "energy_meV_per_magnetic_atom": -30}, {"order": "spins opposed in none of the Ni1–Ni2 pairs at 3.47 Å, none at 3.69 Å, none at 3.94 Å, none of the Ni2–Ni2 pairs at 4.06 Å and all of the Ni1–Ni2 pairs at 4.08 Å", "energy_meV_per_magnetic_atom": -8.7}, {"order": "spins opposed in none of the Ni1–Ni2 pairs at 3.47 Å, all at 3.69 Å, none at 3.94 Å, all of the Ni2–Ni2 pairs at 4.06 Å and half of the Ni1–Ni2 pairs at 4.08 Å", "energy_meV_per_magnetic_atom": -1.7}, {"order": "parallel spins", "energy_meV_per_magnetic_atom": 0}, {"order": "spins opposed in all of the Ni1–Ni2 pairs at 3.47 Å, none at 3.69 Å, none at 3.94 Å, all of the Ni2–Ni2 pairs at 4.06 Å and none of the Ni1–Ni2 pairs at 4.08 Å", "energy_meV_per_magnetic_atom": 17.3}]}, "structure": {"cell": {"a": 6.732, "b": 11.599, "c": 6.806, "beta": 106.45}, "sites": [["Ni", "4a", 0, 0.1016, 0], ["Ni", "4a", 0.0559, 0.2457, 0.49], ["In", "4a", 0.0318, 0.4092, 0.0096], ["Se", "4a", 0.3759, 0.1017, 0.1089], ["Se", "4a", 0.432, 0.421, 0.1385], ["S", "4a", 0.3874, 0.2575, 0.6588]], "relaxed_in": "r²SCAN", "starting_structure": "a calculated one from the Open Quantum Materials Database"}, "ground_state": {"method": "r²SCAN", "program": "dft", "energy_above_hull_meV_per_atom": 81}, "notes_on_the_results": {"notes": ["By their coarse meshes of k-points, the list's energies can be several meV off.", "Spins are parallel out to 3.65 Å, and opposed in all of the Ni1–Ni2 pairs at 3.97 Å and in half at 4.05 Å. The spins form (1 1 −1) layers 1.4 to 2.1 Å apart, three up and three down.", "This is the lowest state found from 13 collinear starts. The list's distances and energies, per Ni, are from rougher runs with fewer k-points, on the structure relaxed from parallel spins. With the two compared states relaxed and with the full k-points, this state lies 34 meV per Ni below parallel spins. The list leaves out further states, from +0.8 up.", "In its magnetic order, a distortion strains the crystal by up to 0.2% and shifts atoms by up to 0.03 Å, which is averaged out in the structure that is given.", "The ground state's bands, in r²SCAN, touch or overlap only slightly, and that functional can close a real gap."]}}